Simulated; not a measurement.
{"formula": "Li2S2O6·2H2O", "space_group": "Pnma", "property": "relaxed structure and formation energy", "method": {"name": "r²SCAN+rVV10", "program": "dft", "known_error": "On layered crystals in our tests, it missed measured formation enthalpies by 0.08 eV per atom and volumes by 1.9% on average. Its competing phases and elements may have used any of our builds. Put on one zero, their energies agreed within 0.13 meV per atom in nine of ten, but about one magnetic run in fifty ended in another state."}, "notes": ["A learned potential took the relaxation's first steps, and DFT finished it. No distortion of lower symmetry was looked for, except any that an order of spins or orbitals brings, so the crystal may be unstable against one.", "The hull is built from a list of measured and predicted phases of these elements, in the same method. Most of those were relaxed by a learned potential and then loosely by DFT, which in a few left the potential's cell as it was.", "The formation energy leaves out zero-point energy, which matters with so much hydrogen.", "A label such as H1 counts that element's sites, in the structure's order.", "The formation energy is relative to bcc Li, H₂ molecules, orthorhombic S₈ and O₂ molecules.", "Our list of phases has no other structure of this formula, so none was compared.", "The gap in r²SCAN+rVV10 is typically 20 to 30% too narrow, by our tests."], "values": {"formation_energy_eV_per_atom": -1.52, "energy_above_hull_meV_per_atom": 29, "cohesive_energy_eV_per_atom": 4.12, "band_gap_eV": 6.3, "gap_is_direct": false, "least_direct_gap_eV": 6.31, "density_g_per_cm3": 2.32, "volume_Å3_per_atom": 9.4, "magnetic_order": "none", "dimensions_of_bonding": 3, "is_polar": false, "nearest_neighbours_Å": {"H–O": 0.97, "S–O": 1.45, "Li–O": 2.04}, "neighbours": {"Li": "6 O (5 at 2.04 to 2.15 and 1 at 2.48 Å) [LiO₆ octahedron, uneven bonds, angles 81 to 105°]", "H1": "1 O at 0.98 Å, facing 1 O at 1.74 Å (O–H···O 173°)", "H2": "1 O at 0.97 Å, facing 1 O at 1.96 Å (O–H···O 162°)", "S1 and S2": "3 O at 1.45 to 1.47 Å and 1 S at 2.17 Å", "O1": "1 S at 1.46 Å and 2 Li at 2.15 Å", "O2": "1 S at 1.47 Å", "O3": "1 S at 1.45 Å and 2 Li at 2.09 and 2.48 Å", "O4": "1 S at 1.46 Å and 1 Li at 2.10 Å", "O5": "2 H at 0.97 and 0.98 Å (104° apart) and 2 Li at 2.04 and 2.08 Å (Li–O–Li 117°)"}, "shortest_distances_of_other_pairs_Å": {"Li–Li": 3.48}, "lowest_mixture_of_other_formulas": [{"formula": "(H3O)HSO4", "space_group": "P2_1/c", "share_of_atoms": 0.417, "formation_energy_eV_per_atom": -1.214, "structure_is_from": "the Materials Project"}, {"formula": "Li2SO4·H2O", "space_group": "P2_1", "share_of_atoms": 0.417, "formation_energy_eV_per_atom": -1.777, "structure_is_from": "the Materials Project"}, {"formula": "Li2SO4", "space_group": "P2_1/c", "share_of_atoms": 0.146, "formation_energy_eV_per_atom": -2.073, "structure_is_from": "the Materials Project"}, {"formula": "S", "share_of_atoms": 0.021}], "energy_above_that_mixture_meV_per_atom": 29}, "measured": ["Measured on Li2S2O6(H2O)2 (phase not stated): density 2.158 g/cm³."], "structure": {"cell": {"a": 5.933, "b": 10.199, "c": 9.945}, "sites": [["Li", "8d", 0.0609, 0.0673, 0.1564], ["H", "8d", 0.2016, 0.1071, 0.7579], ["H", "8d", 0.1927, 0.5457, 0.3843], ["S", "4c", 0.2586, 0.25, 0.5389], ["S", "4c", 0.4719, 0.25, 0.096], ["O", "4c", 0.0523, 0.25, 0.2647], ["O", "4c", 0.1421, 0.25, 0.6694], ["O", "8d", 0.117, 0.6296, 0.0139], ["O", "8d", 0.1432, 0.629, 0.559], ["O", "8d", 0.2436, 0.0227, 0.7974]], "relaxed_in": "r²SCAN+rVV10", "before_relaxation": {"source": "a calculated one from the Materials Project", "space_group": "Pnma", "cell": {"a": 6.135, "b": 10.595, "c": 10.194}, "sites": [["Li", "8d", 0.0594, 0.0734, 0.1645], ["H", "8d", 0.2029, 0.1072, 0.7512], ["H", "8d", 0.2085, 0.5484, 0.3808], ["S", "4c", 0.2607, 0.25, 0.5339], ["S", "4c", 0.4665, 0.25, 0.0912], ["O", "4c", 0.0447, 0.25, 0.2715], ["O", "4c", 0.1659, 0.25, 0.6675], ["O", "8d", 0.1229, 0.6332, 0.0031], ["O", "8d", 0.1468, 0.6328, 0.5556], ["O", "8d", 0.2341, 0.0252, 0.7941]]}}, "notes_on_the_results": {"notes": ["Through its 6 O, Li shares an edge with 1 Li, and corners with 3 Li (Li–O–Li 117 to 120°) and 4 S. Through its 3 O, each S shares corners with 4 Li.", "The crystal's strongest bonds, judged by their lengths, formed chains before its relaxation, and now form a three-dimensional network. A bond that joins them, Li–O, has shortened from 2.77 to 2.48 Å.", "The relaxed crystal is itself among the listed phases, one from the Materials Project, and the Materials Project or the COD lists a sample in its space group.", "No moments survive from a start with parallel spins.", "The band gap is indirect, from a point near k = (0.37, 0.06, 0.28) to the zone-boundary point k = (0.5, 0, 0). At their nearest, the two edges' k-points lie 0.23 Å⁻¹ apart. The least direct gap lies at a point near k = (0.47, 0, 0.11). Here k is in the reciprocal axes of the conventional cell."]}, "run_times": {"relaxation_and_ground_state": ["The learned potential PET-MAD, first guess at the structure, which DFT may not use (64 atoms): 17 s on 4 vCPUs (Intel Xeon).", "r²SCAN+rVV10 single point (64 atoms, 16 k-points, spin-polarised): 20 s on 16 vCPUs (AMD EPYC).", "r²SCAN+rVV10 relaxation, 2 runs (64 atoms): 18 s (60 k-points, 2 steps) and 28 s (16 k-points, 11 steps) on 16 vCPUs (AMD EPYC).", "r²SCAN+rVV10 single point with band energies, 3 runs (64 atoms, 16 k-points): from 9 s (bands at 17 k-points) to 27 s (bands at 55 k-points) on 16 vCPUs (AMD EPYC), summing to 55 s.", "Together these used 33 vCPU-minutes."]}}